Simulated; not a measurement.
{"formula": "Mg5Rh4Zn", "space_group": "P4/mmm", "property": "electric field gradients and quadrupole couplings", "method": {"name": "r²SCAN", "program": "dft", "known_error": "In our tests on 74 crystals, 83 quadrupole couplings of various elements lay typically 10% from the measured ones, and within 25% four times in five, though small ones can be far off."}, "notes": ["The gradients are for atoms at rest. Vzz is the tensor's principal value of largest size. A coupling is the size of eQVzz/h, for the isotope's tabulated quadrupole moment Q (Stone, IAEA, INDC(NDS)-0833, 2021). A site's number counts its element's sites in the structure's order."], "caution": "Some of these results are doubtful; see the notes after them.", "structure": {"cell": {"a": 3.156, "c": 15.21}, "sites": [["Mg", "1a", 0, 0, 0], ["Mg", "2g", 0, 0, 0.1976], ["Mg", "2g", 0, 0, 0.3903], ["Rh", "2h", 0.5, 0.5, 0.0994], ["Rh", "2h", 0.5, 0.5, 0.3004], ["Zn", "1d", 0.5, 0.5, 0.5]], "relaxed_in": "r²SCAN", "starting_structure": "a calculated one from the Alexandria database"}, "values": {"sites": {"Mg1": {"Vzz_1e21_V_per_m2": 0.06, "asymmetry": 0.0, "isotope": "25Mg", "quadrupole_coupling_size_MHz": 0.309, "highest_NQR_line_MHz": 0.093}, "Mg2": {"Vzz_1e21_V_per_m2": -0.09, "asymmetry": 0.0, "isotope": "25Mg", "quadrupole_coupling_size_MHz": 0.411, "highest_NQR_line_MHz": 0.123}, "Mg3": {"Vzz_1e21_V_per_m2": 0.44, "asymmetry": 0.0, "isotope": "25Mg", "quadrupole_coupling_size_MHz": 2.14, "highest_NQR_line_MHz": 0.641}, "Rh1": {"Vzz_1e21_V_per_m2": -0.94, "asymmetry": 0.0}, "Rh2": {"Vzz_1e21_V_per_m2": 3.09, "asymmetry": 0.0}, "Zn": {"Vzz_1e21_V_per_m2": -3.79, "asymmetry": 0.0, "Vzz_axis": "along c (towards a neighbouring Rh)", "isotope": "67Zn", "quadrupole_coupling_size_MHz": 11.2, "highest_NQR_line_MHz": 3.35}}}, "ground_state": {"method": "r²SCAN", "program": "dft", "energy_above_hull_meV_per_atom": 51, "magnetic_order": "none"}, "notes_on_the_results": {"notes": ["At Mg1, Mg2, Mg3, Rh1 and Rh2, a coarser mesh of k-points may change the gradient by up to a quarter, or by 0.04 × 10²¹ V/m² where it is small."]}, "run_times": {"this_property": ["r²SCAN single point with electric field gradients (10 atoms, 2,592 k-points): 12 s on 16 vCPUs (AMD EPYC).", "r²SCAN single point with electric field gradients (10 atoms, 1,176 k-points): 28 s on 4 vCPUs (AMD EPYC).", "Together these used 5.1 vCPU-minutes."]}}